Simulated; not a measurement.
{"formula": "LaPd2H3", "space_group": "Cc", "property": "relaxed structure and formation energy", "method": {"name": "r²SCAN", "program": "dft", "known_error": "On compounds other than oxides and halides in our tests, it missed measured formation enthalpies by 0.06 eV per atom and volumes by 1.6% on average. Its competing phases and elements may have used any of our builds. Put on one zero, their energies agreed within 0.13 meV per atom in nine of ten, but about one magnetic run in fifty ended in another state."}, "notes": ["DFT took every step of the relaxation. No distortion of lower symmetry was looked for, except any that an order of spins or orbitals brings, so the crystal may be unstable against one.", "The hull is built from a list of measured and predicted phases of these elements, in the same method. Most of those were relaxed by a learned potential and then loosely by DFT, which in a few left the potential's cell as it was.", "In our tests the cohesive energies of 22 transition metals missed by 0.4 eV per atom on average, and a compound carries its elements' errors in proportion.", "The formation energy leaves out zero-point energy, which matters with so much hydrogen.", "A label such as Pd1 counts that element's sites, in the structure's order.", "The formation energy is relative to double hcp La, fcc Pd (ferromagnetic in r²SCAN, unlike the real metal; the moments lower that metal by about 10 meV per Pd atom) and H₂ molecules.", "Our list of phases has no other structure of this formula, so none was compared."], "caution": "Some of these results are doubtful; see the notes after them.", "values": {"formation_energy_eV_per_atom": -0.53, "energy_above_hull_meV_per_atom": 54, "cohesive_energy_eV_per_atom": 3.72, "band_gap_eV": 1.02, "gap_is_direct": false, "least_direct_gap_eV": 1.18, "density_g_per_cm3": 7.43, "volume_Å3_per_atom": 13.21, "magnetic_order": "none", "dimensions_of_bonding": 3, "is_polar": true, "nearest_neighbours_Å": {"Pd–H": 1.77, "La–H": 2.63}, "neighbours": {"La": "10 H at 2.63 to 3.29 Å and 8 Pd at 2.97 to 3.31 Å", "Pd1": "3 H (1 at 1.77, 1 at 1.82 and 1 at 1.86 Å), 4 Pd (2 at 2.70, 1 at 2.93 and 1 at 3.01 Å) and 4 La at 2.97 to 3.31 Å [PdH₃ trigonal plane]", "Pd2": "4 H at 1.80 to 2.08 Å, 4 Pd (2 at 2.71, 1 at 2.93 and 1 at 3.01 Å) and 4 La at 3.01 to 3.22 Å", "H1": "2 Pd at 1.80 and 1.89 Å (95° apart) and 3 La (1 at 2.80, 1 at 2.85 and 1 at 2.86 Å)", "H2": "2 Pd at 1.77 and 1.82 Å (97° apart) and 4 La (1 at 2.64 and 3 at 2.99 to 3.21 Å)", "H3": "3 Pd (1 at 1.82, 1 at 1.86 and 1 at 2.08 Å) and 1 La at 2.63 Å"}, "lowest_mixture_of_other_formulas": [{"formula": "LaPdH4", "space_group": "Cmcm", "share_of_atoms": 0.583, "formation_energy_eV_per_atom": -0.567, "structure_is_from": "Alexandria"}, {"formula": "LaPd4H4", "space_group": "I4", "share_of_atoms": 0.25, "formation_energy_eV_per_atom": -0.466, "structure_is_by_analogy": true}, {"formula": "LaPd3", "space_group": "Pm-3m", "share_of_atoms": 0.167, "formation_energy_eV_per_atom": -0.82, "structure_is_from": "the Materials Project"}], "energy_above_that_mixture_meV_per_atom": 54, "lower_form_from_a_second_start": {"space_group": "Imma", "cell": {"a": 5.25, "b": 7.938, "c": 7.508}, "sites": [["La", "4e", 0, 0.25, 0.0112], ["Pd", "8h", 0, 0.0565, 0.6834], ["H", "4e", 0, 0.25, 0.5603], ["H", "8g", 0.25, 0.0821, 0.25]]}}, "structure": {"cell": {"a": 7.277, "b": 8.329, "c": 5.312, "beta": 100.07}, "sites": [["La", "4a", 0, 0.1962, 0], ["Pd", "4a", 0.179, 0.4709, 0.662], ["Pd", "4a", 0.3126, 0.0326, 0.7975], ["H", "4a", 0.1829, 0.0994, 0.4961], ["H", "4a", 0.3159, 0.4218, 0.974], ["H", "4a", 0.4449, 0.1258, 0.0837]], "relaxed_in": "r²SCAN", "before_relaxation": {"source": "a calculated one from the Alexandria database", "space_group": "Cc", "cell": {"a": 7.425, "b": 8.143, "c": 5.344, "beta": 102.24}, "sites": [["La", "4a", 0, 0.1981, 0], ["Pd", "4a", 0.1777, 0.4607, 0.6628], ["Pd", "4a", 0.3102, 0.0419, 0.7889], ["H", "4a", 0.178, 0.0985, 0.4797], ["H", "4a", 0.3145, 0.424, 0.9838], ["H", "4a", 0.4406, 0.1266, 0.0883]]}}, "notes_on_the_results": {"notes": ["Through its 10 H, La shares faces with 4 La and 2 Pd, edges with 4 La and 4 Pd, and corners with 4 La and 8 Pd. Through its 3 H, Pd1 shares edges with 3 La, and corners with 4 La and 4 Pd (Pd–H–Pd 96 to 109°). Through its 4 H, Pd2 shares faces with 2 La, edges with 1 La and 2 Pd, and corners with 4 La and 2 Pd (Pd–H–Pd 96 to 109°).", "Started from a learned potential's guess instead, DFT relaxes the crystal into another form, with space group Imma and 13.04 Å³ per atom, which is 30 meV per atom lower, and which the energy above the hull doesn't count.", "Neighbours in that form: La has 6 H (4 at 2.59 and 2 at 2.68 Å), 8 Pd (2 at 2.90, 2 at 3.34 and 4 at 3.37 Å, the nearest two 64° apart) and 2 La at 3.97 Å [4 more Pd at 3.81 Å]. Pd has 3 H (2 at 1.78 and 1 at 1.79 Å), 4 Pd (2 at 2.81, 1 at 2.90 and 1 at 3.07 Å) and 4 La (1 at 2.90, 1 at 3.34 and 2 at 3.37 Å). H1 has 2 Pd at 1.79 Å (118° apart) and 2 La at 2.68 Å. H2 has 2 Pd at 1.78 Å (104° apart) and 2 La at 2.59 Å.", "The other values and the later notes are of the crystal, and not of that form.", "No moments survive from a start with parallel spins.", "The band gap is indirect, from a point near k = (0.29, 0.49, 0.45) to a point near k = (0.49, 0.5, −0.2). The least direct gap lies at a point near k = (0.35, 0.41, 0.35). Here k is in the reciprocal axes of the conventional cell.", "At its size, the gap in r²SCAN is typically 20 to 40% too narrow, by our tests, and can be under half the real one."]}, "run_times": {"relaxation_and_ground_state": ["The learned potential PET-MAD, first guess at the structure, which DFT may not use (12 atoms): 15 s on 4 vCPUs (Intel Xeon).", "r²SCAN single point, 4 runs (12 atoms): from 12 s (224 k-points, light settings) to 37 s (250 k-points) on 4 vCPUs (Intel Xeon), summing to 93 s.", "r²SCAN single point, 2 runs (12 atoms, 224 k-points, spin-polarised, light settings): 9 to 12 s each on 16 vCPUs (Intel Xeon).", "r²SCAN relaxation, 3 runs (12 atoms): from 19 s (252 k-points, 7 steps) to 57 s (288 k-points, 11 steps) on 16 vCPUs (Intel Xeon), summing to 96 s.", "r²SCAN relaxation, 2 runs (12 atoms, 60 k-points): 20 s (5 steps) and 32 s (6 steps) on 4 vCPUs (Intel Xeon).", "r²SCAN single point with band energies (12 atoms, 60 k-points, bands at 130 k-points): 15 s on 16 vCPUs (Intel Xeon).", "r²SCAN single point with band energies, 2 runs (12 atoms, 60 k-points): 22 s (bands at 45 k-points) and 28 s (bands at 69 k-points) on 4 vCPUs (Intel Xeon).", "Together these used 49 vCPU-minutes."]}}